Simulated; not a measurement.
{"step": "AlBr* + H* → Al* + HBr*", "face": "Mo(110)", "about": "Part of a network of reactions for the thermal atomic layer deposition of Mo on itself. The slab was cut from the crystal at rev-vdW-DF2's lattice (a = 3.149 Å), and is 6.7 Å thick, with its lowest 50% of atoms held. In rev-vdW-DF2's tests of this slab with Cl, CO and an adatom, a finer k-mesh than the energies' moved an energy of adsorption by up to 0.03 eV (1.5%), a wider cell (where the site was the same) by 0.02 eV (0.8%), and more held layers by 0.02 eV (0.9%), where the percentages are of those energies' mean size. ", "method": "Plane-wave PAW DFT in our DFT code. rev-vdW-DF2 made the structures and vibrations, from starts that learned potentials proposed, and r²SCAN+rVV10, optB88-vdW and RPBE are single points on those structures. optB88-vdW is close kin to rev-vdW-DF2, so their agreement shows little, and RPBE has no dispersion, so it binds large fragments too weakly. A star marks what is adsorbed. Each fragment is alone in its cell on a clean face, where a film that grows is crowded and rough. Energies are electronic, with no zero-point energy unless they say so. The slab is Mo64, with its lowest 32 atoms held, in a cell of 1.12 nm² by 25 Å, with a dipole correction. Its k-mesh is 2×2 shifted for structures and 3×3 for energies, which are extrapolated from a Gaussian smearing of 0.2 eV. Each energy had a search for lower electronic states. rev-vdW-DF2's also tested for a magnet, and the other methods have spin only where it found one. Reactants and products are each at their lowest found, and apart, from runs that aren't among those timed here.", "search": "The learned potential PET-MAD began 36 scans and 80 guesses with the bonds half made, and refined the lowest.", "known_errors": ["Against 9 binding energies of H, O and small molecules on Ru, Rh and Ir, derived from measurements, the mean absolute error was 0.33 eV (29% of the mean size) in rev-vdW-DF2, 0.49 (43%) in r²SCAN+rVV10, 0.33 (29%) in optB88-vdW and 0.29 (25%) in RPBE. In rev-vdW-DF2, all of them were too strong. RPBE's error is mostly that of NH₃ and two alkanes, which it binds too weakly or not at all. In rev-vdW-DF2, 7 differences between them of over 0.2 eV (0.61 on average) were 25% off, and 100% had the right sign. So rev-vdW-DF2 missed our pass mark (0.2 eV and 25%, with differences under 50% off and 85% right in sign). Trends between faces are barely tested. No measured case had a halogen, a precursor or a large ligand, or was on Mo or a compound.", "In all 26 whole reactions that were checked against tabulated enthalpies (of metal halides, carbonyls and RuO₄), all four methods put the way from the gaseous precursor to the film too far uphill, by a mean 1.6 to 1.9 eV a molecule (47% to 57% of the mean size). Their spread doesn't show this error, and how it's shared among the steps is unknown.", "A random 162 steps were searched again on PET-MAD alone, about three times as hard and from another seed. In rev-vdW-DF2 its top was over 0.1 eV lower (about 14% of a typical barrier) in 24, and that much higher in 11. Only 10 of the lower ones were converged saddles that lead to the products, and those were at most 0.5 eV lower.", "As a test of the program alone, VASP made r²SCAN+rVV10 single points on the same structures for 1099 steps of smaller fragments without spin. Its barriers differed from our DFT code's by a mean 0.004 eV (0.6% of their mean size), and by at most 0.03."], "outcome": "Its barrier is unknown, which doesn't show that the step is slow. The search with the potential found no path from these reactants to these products.", "reaction_energy_eV": {"rev-vdW-DF2": 2.01, "r²SCAN+rVV10": 2.22, "optB88-vdW": 2.07, "RPBE": 2.37, "range": "0.36 eV, 17% of their mean size (0.21 eV without RPBE)", "signs": "agree"}, "run_times": ["a search for a fragment's poses with the learned potential PET-MAD (66 atoms): 92 s on 16 vCPUs (AMD EPYC).", "a search for a step's saddles with the learned potential PET-MAD (67 atoms): 2,225 s on 16 vCPUs (AMD EPYC)."]}